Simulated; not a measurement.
{"formula": "Ba3PuZr2O9", "space_group": "P-3m1", "property": "magnetic ordering temperature, exchange couplings and magnons", "method": {"name": "r²SCAN+U (U = 1 eV on Pu) fit to collinear orders' energies, with a classical Monte Carlo", "program": "The DFT code and UppASD 6.0.2", "known_error": "Our tests had too few crystals with such spins to give its error."}, "notes": ["These values belong to the calculated collinear order, which may well not be the real one, and another order would have others.", "The couplings are from the energies of collinear orders, with the relaxed crystal held. 6 runs were made, in cells of up to 30 atoms. The k-meshes have 18 to 36 points.", "The Curie–Weiss temperature is much rougher than an ordering temperature, and can have the wrong sign where couplings compete.", "With the same couplings, quantum spins S would have mean-field and Curie–Weiss temperatures (S + 1)/S times as large as these classical ones.", "With a U the couplings and magnons may still be too strong. Classical spins order too low, which can hide that in the temperature.", "The remaining notes are on the crystal's structure and ground state.", "r²SCAN+U can choose the wrong magnetic order, or give one to a crystal that really has none."], "caution": "Some of these results are doubtful; see the notes after them.", "values": {"neel_temperature_K": null}, "structure": {"cell": {"a": 6.032, "c": 7.441}, "sites": [["Ba", "1a", 0, 0, 0], ["Ba", "2d", "1/3", "2/3", 0.3252], ["Pu", "1b", 0, 0, 0.5], ["Zr", "2d", "1/3", "2/3", 0.8385], ["O", "3e", 0.5, 0, 0], ["O", "6i", 0.1704, 0.8296, 0.6762]], "relaxed_in": "r²SCAN+U (U = 1 eV on Pu)", "starting_structure": "a calculated one from the Alexandria database"}, "ground_state": {"method": "r²SCAN+U", "program": "dft", "energy_above_hull_meV_per_atom": 18, "magnetic_order": "antiferromagnetic", "kind_of_order_is_decided_in_this_method": false}, "notes_on_the_results": {"notes": ["The fit is too poor for any of the figures below to be given as a value. Such a misfit comes from couplings of more than two spins, from orbitals that are filled differently in different orders, or from longer couplings than could be fitted.", "They are fitted to E = −Σ J e·e over pairs of unit vectors, so a positive J favours parallel spins. There are 2 couplings, out to 7.4 Å, which take in those of longer bonds. Of the couplings, 1 is too small to tell from none, and taken as none. The fit misses the energies by 0.03 meV per spin, where those energies span 0.42 meV per spin. The spins are Pu 4.0 μB, by the orders' net moments. Spin–orbit coupling is left out, and the functional describes the f moments of Pu badly, so what follows may be far from the truth.", "The chief couplings in meV, each with the first atom's number of such neighbours and how their spins lie: Pu–Pu −0.10 (6 at 6.03 Å, 67% opposed).", "All of one atom's couplings add up to: Pu +0.20 meV. In such a sum each counts as positive where it favours this order. In the model, parallel spins lie 0.39 meV per spin above this order, with the structure held.", "Cooled in UppASD, the model ends in a spiral or canted state, 0.05 meV per spin below this order. That gain is 33.3% of the cooled state's energy. In that state the Pu–Pu pairs at 6.03 Å that are parallel in this order have a mean cosine of −0.50, and the Pu–Pu pairs at 6.03 Å that are opposed in this order have a mean cosine of −0.50. The gain is under twice what the fit misses its own energies by, so it doesn't show which state is really lower.", "In a classical Monte Carlo (UppASD) the cooled state orders at 0.35 K, against 1.1 K in mean field. That state isn't the collinear order that was calculated. In one direction its order has next to no stiffness, since its layers or chains are hardly coupled or since couplings cancel, and a lone layer or chain of such spins never quite orders. So the Monte Carlo's figure is only an estimate: the temperature at which the order spreads across the finite sample that was simulated, or across one of its layers. Whether and where the real crystal orders would depend on its anisotropy and on quantum fluctuations, which are left out. The Curie–Weiss temperature is −2.3 K for these classical spins.", "The remaining notes are on the crystal's structure and ground state.", "The ground state's moments on plutonium are the spins alone, without the orbital moments that spin–orbit coupling brings. The real moments on plutonium, and their order, may be quite different, or they may vanish.", "The magnetic order is undecided, since the lowest states are too close to rank with confidence.", "The gap depends on the order: in r²SCAN+U and on the same k-points, another state, with a net moment of 4.0 μB per formula unit, has a gap that is 0.08 eV narrower."]}, "run_times": {"this_property": ["r²SCAN+U single point, 4 runs (30 atoms, spin-polarised): from 15 s (24 k-points) to 25 s (18 k-points) on 16 vCPUs, summing to 82 s.", "r²SCAN+U single point, 2 runs (30 atoms, 36 k-points, spin-polarised): 1.8 to 2.3 min each on 4 vCPUs (Intel Xeon).", "UppASD, classical Heisenberg Monte Carlo temperature scan with the model's ground state (2 spins and 6 couplings per cell, supercells of some thousands of spins): 77 s on 16 vCPUs (AMD EPYC).", "Together these used 59 vCPU-minutes."]}}